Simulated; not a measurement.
{"formula": "LaBiO3", "space_group": "P2_1/c", "property": "refractive index and optical absorption", "method": {"name": "r²SCAN by independent particles, moved to HSE06's gap, without excitons, local fields, phonons or spin–orbit coupling", "program": "dft", "known_error": "In our tests on 54 crystals with direct gaps over 1.2 eV, it missed the refractive index measured below the gap by 3% on average, while Abbe numbers were about a quarter too high, and absorption near the edge was often only half the measured."}, "notes": ["If p, d or f levels of Bi form a band edge, spin–orbit coupling mixes them, which can brighten a weak or forbidden transition, though not one that parity forbids, and can shrink the spread between polarisations. r²SCAN misplaces the f levels of La, so the transitions from or to them are unreliable.", "The onsets share the error of HSE06's gap. In our tests on 56 compounds of Tl, Pb or Bi, HSE06 without spin–orbit coupling missed the measured gap by 0.5 eV on average, and was usually too wide.", "The remaining notes are on the crystal's structure and ground state.", "With spin–orbit coupling a gap in r²SCAN is usually too narrow, so it needn't be nearer the real one than the gap without."], "caution": "Some of these results are doubtful; see the notes after them.", "structure": {"cell": {"a": 7.193, "b": 6.224, "c": 7.78, "beta": 100.84}, "sites": [["La", "4e", 0.144, 0.1989, 0.1582], ["Bi", "4e", 0.4033, 0.7362, 0.0553], ["O", "4e", 0.0346, 0.6489, 0.6513], ["O", "4e", 0.3197, 0.1213, 0.4552], ["O", "4e", 0.5188, 0.0578, 0.187]], "relaxed_in": "r²SCAN", "starting_structure": "a calculated one from the Alexandria database"}, "values": {"refractive_index_at_long_wavelengths": 2.26, "electronic_permittivity": 5.09, "refractive_index_at_589_nm": 2.35, "refractive_index_at_589_nm_by_polarisation": {"perpendicular to the bc plane": 2.26, "along c": 2.36, "along b": 2.43}, "birefringence_at_long_wavelengths": 0.143, "birefringence_at_589_nm": 0.169, "abbe_number": 17, "onset_of_direct_absorption_at_1_per_μm_eV": 3.41, "onset_above_band_gap_eV": 0.48, "onset_of_direct_absorption_at_10_per_μm_eV": 3.95, "direct_absorption_at_589_nm_per_μm": 0, "efficiency_of_an_ideal_solar_cell_0.5_μm_thick_by_direct_absorption_percent": 1.6}, "ground_state": {"method": "r²SCAN", "program": "dft", "energy_above_hull_meV_per_atom": 130, "magnetic_order": "none"}, "notes_on_the_results": {"notes": ["Every transition is moved up by 0.58 eV, which makes the least direct gap 2.93 eV, as in HSE06. That is also its band gap.", "The transition across r²SCAN's least direct gap, at Γ, is forbidden or nearly so: its Kane energy 2|p|²/m is under 0.01 eV. The first transition at that point whose mean Kane energy is 1 eV or more lies 0.59 eV higher.", "Direct absorption that is under 1 per μm, but can still matter in a thick piece, begins at the least direct gap of 2.93 eV.", "Some polarisation reaches 1 per μm at 3.37 eV, and at 3.82 eV all of them do, a spread of 0.44 eV. The first polarisation lies nearly perpendicular to the ab plane and the last at 10° from a, 89° apart.", "Up to 10 eV, the mean ε₂, smoothed by 0.1 eV, has a peak of 6.5 at 5.6 eV.", "Sunlight (AM1.5G) offers 2.3 mA/cm² above the band gap of 2.93 eV, of which a film 500 nm thick on a mirror, with no reflection at its front, absorbs 0.7. With only the radiative loss of a perfect absorber with that gap, a film's efficiency would be 1.6%.", "Spin–orbit coupling, which is left out, narrows the least direct gap by 0.28 eV, and may move the onsets by as much. The Abbe number would be lower, with the edge so near to blue light.", "The remaining notes are on the crystal's structure and ground state.", "Another structure of this formula, one built by analogy with a form of LaAsO₃, in space group P2_1/m, lies 52 meV per atom below the crystal.", "Without spin–orbit coupling, a wide gap in r²SCAN of an oxide of Bi is typically within about 10% of the measured edge of absorption."]}, "run_times": {"this_property": ["HSE06 single point with band energies (20 atoms, 36 k-points, bands at 6 k-points): 32 s on 16 vCPUs (AMD EPYC).", "r²SCAN single point with independent-particle optics (20 atoms, 54 k-points, 205 bands, k·p interpolation between the k-points): 2.0 min on 4 vCPUs (AMD EPYC).", "r²SCAN single point with independent-particle optics (20 atoms, 54 k-points, 1 k-point for the optics, 79 empty bands): 32 s on 4 vCPUs (AMD EPYC).", "Together these used 19 vCPU-minutes."]}}